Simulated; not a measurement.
{"formula": "GeSiSe3", "space_group": "C2/m", "property": "point defect", "of": {"defect": "Se vacancy", "site": ["Se", "4i", 0.312, 0, 0.1205]}, "method": {"name": "DD-RSH-CAM supercell at one k-point, with the atoms held where r²SCAN+rVV10 left them after a search in PBEsol, and corrected for its size", "program": "VASP 6.6.1, with our DFT code for the band gap and the permittivities, and pydefect 0.10.1 for the correction", "known_error": "Seven anion vacancies' levels were 0.2 eV from measured ones on average."}, "notes": ["Only the nearest neighbours are listed, so longer bonds may be left out."], "caution": "Some of these results are doubtful; see the notes after them.", "values": {"host_band_gap_eV": 1.77, "stable_charges": [0], "further_charges_may_be_stable": true, "transition_levels": []}, "structure": {"cell": {"a": 11.943, "b": 3.627, "c": 11.646, "beta": 91.08}, "sites": [["Ge", "4i", 0.101, 0, 0.1245], ["Si", "4i", 0.3911, 0, 0.296], ["Se", "4i", 0.1478, 0, 0.5868], ["Se", "4i", 0.312, 0, 0.1205], ["Se", "4i", 0.4155, 0, 0.7193]], "relaxed_in": "r²SCAN+rVV10", "starting_structure": "a calculated one from the Alexandria database"}, "ground_state": {"method": "r²SCAN+rVV10", "program": "our DFT code", "energy_above_hull_meV_per_atom": 63, "magnetic_order": "none"}, "notes_on_the_results": {"notes": ["From another starting structure this defect rearranged the whole cell, so a lower form exists, its energies are upper limits, and its levels may be wrong.", "Charges from +2 to 0 were calculated, in a supercell of 50 atoms whose images lie 10.9 Å apart. There, at one mean-value k-point, away from Γ, VASP relaxed nine defect structures with PBEsol, and then, with r²SCAN+rVV10, the best at each charge that the defect held. A relaxation stops, often at its first step in the second functional, once it is predicted to gain under 4 meV more in the first or 8 meV in the second, and that gain is counted. One that runs out of steps may have up to 50 meV left. The size correction (after Kumagai and Oba) uses a static permittivity of 7.3 to 11.8 by axis. Of two sites it is on the one that is lowest at a charge of +2, by 0.72 eV in PBEsol. Its other charges were started only there, and on another site its levels may differ.", "VASP then ran DD-RSH-CAM on two of the defect's structures and on the perfect cell, with the atoms held. Those are the states that were stable in r²SCAN or might become so, and the hybrid hasn't tested any other charge. The valence-band top is the perfect cell's highest level, moved by r²SCAN's step from its k-point to the true top, and the gap of 1.8 eV is DD-RSH-CAM's by our DFT code. DD-RSH-CAM's share of exact exchange falls from 100% at short range to 14% at long range, which is the inverse of the crystal's electronic permittivity, and is half way between at 0.4 Å.", "The defect is neutral at every Fermi level, with no level found in the gap. No positive state was found to be stable in the gap (though the crossing (+1/0) lies only 0.07 eV inside the valence band). No negative state was found to be stable in the gap.", "Counting from the valence-band top, the study from r²SCAN+rVV10's energies, in HSE06's gap of 1.5 eV, has no level in the gap.", "At a charge of 0, one Ge atom nearby moves 1.0 Å towards the site, and then has 2 Se at 2.61 Å and 1 Si at 2.62 Å.", "At a charge of +1 at least one starting structure didn't settle, or rearranged the whole cell, and is left out. It didn't settle on every site, so a lower one may have been missed. No run was made at a negative charge, since the search stops where PBEsol shows no level of the defect's own for more electrons, so such a state isn't ruled out.", "The remaining notes are on the crystal's structure and ground state.", "At its size, the gap in r²SCAN+rVV10 is typically 20 to 40% too narrow, by our tests, and can be under half the real one."]}, "run_times": {"this_property": ["Our DFT code, r²SCAN DFPT permittivity and Born charges with their ground state (10 atoms, 96 k-points, 324-point k-mesh for the density and further k-points of its own for the field's response): 94 s on 16 vCPUs (AMD EPYC).", "Our DFT code, RPA@r²SCAN dielectric matrix at one q-point with its ground state (10 atoms, 3 k-points, 1,052 empty bands, 150 eV screening cutoff): 28 s on 16 vCPUs (Intel Xeon).", "Our DFT code, DD-RSH-CAM single point (10 atoms, 96 k-points): 39 min on 16 vCPUs (Intel Xeon).", "Our DFT code, DD-RSH-CAM's screened stand-in single point with band energies (10 atoms, 96 k-points, bands at 3 k-points): 60 min on 16 vCPUs (Intel Xeon).", "Our DFT code, r²SCAN single point, 2 runs (10 atoms): 9 s (48 k-points) and 18 s (160 k-points) on 4 vCPUs (Intel Xeon 6975P-C).", "Our DFT code, r²SCAN single point with band energies, 3 runs (10 atoms, 48 k-points): from 9 s (bands at 10 k-points) to 17 s (bands at 31 k-points) on 4 vCPUs (Intel Xeon), summing to 42 s.", "Our DFT code, HSE06 single point with band energies (10 atoms, 96 k-points, bands at 2 k-points): 35 min on 16 vCPUs (AMD EPYC).", "Our DFT code, r²SCAN single point with band energies (10 atoms, 96 k-points, bands at 4 k-points): 15 s on 4 vCPUs (AMD EPYC).", "Our DFT code, r²SCAN DFPT Γ-point phonons, permittivity and Born charges with their ground state (10 atoms, 96 k-points, 324-point k-mesh for the density and further k-points of its own for the field's response): 1.9 min on 16 vCPUs (AMD EPYC).", "pydefect, finite-size charge corrections, 9 runs: 2 to 3 s each on 4 vCPUs, summing to 21 s.", "Its runs, timed or not, include those on the perfect crystal, and the semilocal search for the defect's structures."]}}